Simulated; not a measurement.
{"formula": "Mg3ZnO4", "space_group": "Pmmm", "property": "point defect", "of": {"defect": "Mg vacancy", "site": ["Mg", "1a", 0, 0, 0]}, "method": {"name": "HSE06 supercell at one k-point, with the atoms held where r²SCAN left them after a search in PBEsol, and corrected for its size", "program": "VASP 6.6.1, with our DFT code for the band gap and the permittivities, and pydefect 0.10.1 for the correction", "known_error": "This sort of defect wasn't checked systematically, but donors' levels deeper than 0.1 eV were 0.3 eV from measured ones on average, and anion vacancies' 0.5 eV; it binds localised holes less deeply than our study in r²SCAN, by up to 2 eV in the widest gaps."}, "notes": ["At a charge of 0 or above, the vacancy's holes can bond the anions around it in many ways. So further starting structures brought those anions together, or moved one towards the empty site. The most promising new structures, if any, were also relaxed in r²SCAN, and count where it finds them clearly lower. A still lower one isn't ruled out.", "Only the nearest neighbours are listed, so longer bonds may be left out.", "The remaining notes are on the crystal's structure and ground state.", "The gap in r²SCAN is typically 20 to 30% too narrow, by our tests."], "caution": "Some of these results are doubtful; see the notes after them.", "values": {"host_band_gap_eV": 4.88, "stable_charges": null, "transition_levels": [{"charges": "+2/-1", "above_valence_band_eV": null, "below_conduction_band_eV": null}, {"charges": "-1/-2", "above_valence_band_eV": null, "below_conduction_band_eV": null}]}, "structure": {"cell": {"a": 2.988, "b": 4.219, "c": 5.968}, "sites": [["Mg", "1a", 0, 0, 0], ["Mg", "2t", 0.5, 0.5, 0.2501], ["Zn", "1c", 0, 0, 0.5], ["O", "1e", 0, 0.5, 0], ["O", "1g", 0, 0.5, 0.5], ["O", "2s", 0.5, 0, 0.2447]], "relaxed_in": "r²SCAN", "starting_structure": "a calculated one from the Alexandria database"}, "ground_state": {"method": "r²SCAN", "program": "our DFT code", "energy_above_hull_meV_per_atom": 23, "magnetic_order": "none"}, "notes_on_the_results": {"notes": ["Charges from +2 to −2 were calculated, in a supercell of 96 atoms whose images lie 10.3 Å apart. There, at one mean-value k-point, away from Γ, VASP relaxed 29 defect structures with PBEsol, and then, with r²SCAN, the best at each charge that the defect held. A relaxation stops, often at its first step in the second functional, once it is predicted to gain under 4 meV more in the first or 8 meV in the second, and that gain is counted. One that runs out of steps may have up to 50 meV left. The size correction (after Kumagai and Oba) uses a static permittivity of 11.9 to 13.0 by axis. Of two sites it is on the one that is lowest at a charge of −2, by 0.10 eV in PBEsol. Its other charges were started only there, and on another site its levels may differ.", "VASP then ran HSE06 on three of the defect's structures and on the perfect cell, with the atoms held. Those are the states that were stable in r²SCAN or might become so, and the hybrid hasn't tested any other charge. The valence-band top is the perfect cell's highest level, moved by r²SCAN's step from its k-point to the true top, and the gap of 4.9 eV is HSE06's by our DFT code.", "As the Fermi level rises through the gap, the defect's charge seems to go from +2 to −1, then −2. (+2/−1) isn't settled: at a charge of −1, the study in r²SCAN, with self-interaction taken out, traps its hole, and the hybrid binds it less than that study does, and by under 0.6 eV if at all, on a structure from that study. The charge of +2 may not be stable at all, since the state at a charge of 0 may lie lower. (−1/−2) isn't settled: at a charge of −1, the study in r²SCAN, with self-interaction taken out, traps its hole, and the hybrid binds it less than that study does, and by under 0.6 eV if at all, on a structure from that study.", "Counting from the valence-band top, the study from r²SCAN's energies, in the same gap, has (+2/0) not settled; (0/−1) not settled; (−1/−2) at 1.02 eV. That study's energy at a charge of −1 isn't plain r²SCAN's, whose self-interaction tends to spread a carrier. The trapped hole's energy is taken from its orbital, as calculated in the same structure without that carrier. Not all of that study's levels are settled.", "At a charge of −2, its 6 nearest O (at first 2.10 Å away) move about 0.15 Å outwards. At a charge of +2, one O atom nearby moves 1.7 Å, into the empty site, and then has 2 O at 1.51 Å.", "At a charge of +2, HSE06 leaves a force of 1.4 eV/Å, net of any in the perfect cell, on an atom, so that state might gain up to some tenths of an eV by relaxing. With self-interaction taken out, the study in r²SCAN traps a hole 1.02 eV from the valence-band top, at a charge of −1. Methods can differ by half an eV or more on such a carrier, even on one structure.", "These further numbers aren't settled. A state at a charge of −1 isn't counted, since a carrier is bound less than in r²SCAN with its self-interaction taken out. If it is counted, then by HSE06's own states, at +2, −1 and −2, (+2/−1) lies 0.25 eV above the valence-band top, and (−1/−2) lies 0.43 eV above the valence-band top. The energy of so spread a hole depends on the cell. At its one k-point, the perfect crystal's highest filled level lies 0.17 eV below the valence-band top, and the hole gains up to 0.14 eV by exchange with itself.", "HSE06 often makes so wide a gap too narrow, by a few tenths of an eV or, in the widest, by over 2 eV, so levels may lie further from one edge or both than is given, and one just inside the true gap may be missed.", "Another form of this crystal is 1 meV per atom lower, so this one may be unstable to a distortion that this supercell can't hold."]}, "run_times": {"this_property": ["Our DFT code, r²SCAN single point (8 atoms, 120 k-points): 6 s on 4 vCPUs (AMD EPYC).", "Our DFT code, HSE06 single point with band energies (8 atoms, 108 k-points, bands at 4 k-points): 30 s on 16 vCPUs (AMD EPYC).", "Our DFT code, r²SCAN single point with band energies (8 atoms, 256 k-points, bands at 4 k-points): 6 s on 4 vCPUs (AMD EPYC).", "Our DFT code, r²SCAN DFPT Γ-point phonons, permittivity and Born charges with their ground state (8 atoms, 120 k-points, further k-points of its own for the field's response): 13 s on 16 vCPUs (AMD EPYC).", "pydefect, finite-size charge corrections, 29 runs: 2 to 3 s each on 4 vCPUs, summing to 66 s.", "Its runs, timed or not, include those on the perfect crystal, and the semilocal search for the defect's structures."]}}